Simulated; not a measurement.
{"material": "amorphous B₄₃N₂₇Si₁₆H₁₄ at 2.610 g/cm³", "family": "covalent amorphous films", "design": {"base": "B", "second": "Si", "second_percent": 16, "third": "N", "third_percent": 27, "fourth": "H", "fourth_percent": 14, "packing": 96}, "nominal_atomic_percent": {"B": 43.0, "H": 14.0, "N": 27.0, "Si": 16.0}, "method": "One cell of this glass, which learned potentials quenched from the melt and DFT then relaxed. One cell's values scatter about the glass's. Springs hindered gas molecules from forming while it was hot, and where there is Si they also hinder any O from bonding to C or H. The density is an input. So fast a quench leaves far more dangling bonds than a real film has, and the composition may really crystallise or unmix. VASP then calculated the cells in r²SCAN+rVV10 at one k-point, without spin. A cell counts as relaxed if no force is over 0.15 eV/Å. A learned potential proposes how the ions follow a strain or a field, and directions in which it slides are pinned. That can leave one cell's modulus a fifth too high. The moduli are Voigt's averages, an upper bound. Neighbours are counted within 0.4 Å of the sum of their covalent radii but not across four-membered rings, and their means are over the atoms other than hydrogen. The mean bond length averages each kind of bond's median, and leaves out bonds to hydrogen. The formation energy is from the elements' crystals and molecules, whose runs had their own cutoff and k-meshes, with no correction. The electrons' responses are plain r²SCAN's. The spectrum is of independent electrons on a finer mesh, with the empty bands raised by HSE06's shift. The index is at 633 nm, from ε∞ in a finite field, with that spectrum's dispersion. A defect's absorption can pull a cell's index below √ε∞.", "check_against_measurements": {"summary": "Against measurements on deposited films, at their measured densities, this method's mean error, and its root-mean-square error in a change, were: Young's modulus 15% high and 31% (9 cases, and 4 with no value); index 31% high and 76% (10 cases, and 7 with no value); dielectric constant κ 4% low and 23% (13 cases, and 1 with no value). Over amorphous materials of all sorts, they were 1% high and 2% for 50 bond lengths, and 1% high and 13% for 53 coordination numbers. The index did no better than predicting no change. No formation energy or thermal conductivity was compared.", "properties": {"Young's modulus": {"bar": "missed, with an error in a change of 31%, against a bar of 22% and 143% for predicting no change", "least_change_taken_as_resolved": "37%"}, "dielectric constant κ": {"bar": "missed, with an error in a change of 23%, against a bar of 15% and 40% for predicting no change", "least_change_taken_as_resolved": "27%"}, "mean bond length": {"bar": "missed, with an error in a change of 2.7% among films, against a bar of 2% and 22% for predicting no change", "least_change_taken_as_resolved": "4%"}, "mean coordination number": {"bar": "missed, with an error in a change of 13% (15% among films), against a bar of 10% and 69% for predicting no change", "least_change_taken_as_resolved": "17%"}}, "failed": {"refractive index": "an error in a change of 76%, against a bar of 3.5% and 18% for predicting no change"}}, "atoms_in_the_cell": {"B": 48, "H": 16, "N": 30, "Si": 18}, "density_g_per_cm3": 2.61, "youngs_modulus_gpa": 254.957, "mean_coordination": 4.281, "mean_bond_length_angstrom": 1.726, "formation_energy_ev_per_atom": -0.357, "pressure_gpa": 8.794, "bulk_modulus_gpa": 165.095, "shear_modulus_gpa": 102.589, "failures": [], "structure_from_the_learned_potential": {"cubic_cell_side_angstrom": 9.759, "positions_angstrom": {"B": [[9.571, 2.882, 4.626], [4.077, 6.421, 7.725], [0.774, 7.989, 8.435], [4.571, 3.015, 8.264], [4.213, 5.212, 6.492], [4.875, 0.307, 9.093], [6.32, 8.877, 4.455], [8.925, 9.245, 7.394], [6.202, 8.164, 5.954], [3.176, 3.235, 9.412], [0.654, 5.025, 1.746], [5.475, 1.572, 8.185], [9.026, 5.465, 4.261], [2.62, 3.215, 3.837], [2.732, 4.866, 0.118], [5.171, 5.951, 9.099], [2.571, 0.294, 4.642], [4.47, 4.359, 0.047], [5.793, 3.597, 4.673], [8.561, 8.27, 3.598], [7.534, 5.59, 6.706], [2.496, 4.618, 7.062], [7.228, 5.951, 2.568], [6.255, 1.65, 6.19], [8.395, 6.74, 7.756], [5.823, 4.405, 8.74], [4.058, 2.899, 4.999], [6.843, 7.015, 7.07], [9.383, 0.29, 5.173], [3.532, 6.304, 9.309], [2.305, 5.767, 8.352], [2.988, 4.113, 2.44], [6.172, 2.888, 3.094], [5.712, 5.636, 7.507], [5.012, 6.939, 2.758], [4.875, 7.527, 0.242], [5.418, 3.969, 7.043], [2.916, 2.354, 2.342], [6.834, 6.98, 1.354], [3.387, 1.932, 0.709], [2.713, 2.978, 7.795], [0.67, 8.781, 1.933], [9.272, 1.098, 2.838], [1.852, 4.14, 8.637], [3.454, 1.662, 3.886], [0.093, 6.392, 2.469], [3.811, 3.519, 6.618], [5.408, 5.236, 4.416]], "H": [[7.368, 5.521, 5.515], [3.206, 4.441, 3.629], [5.358, 7.462, 5.4], [6.848, 4.025, 9.209], [8.67, 6.118, 8.73], [3.51, 9.318, 4.649], [0.686, 3.932, 8.692], [0.384, 7.742, 9.527], [9.557, 3.508, 0.464], [5.303, 1.123, 6.958], [1.951, 5.743, 4.149], [1.671, 9.6, 4.022], [5.254, 9.481, 4.11], [7.26, 1.036, 6.246], [0.698, 2.048, 0.212], [1.338, 6.484, 8.333]], "N": [[7.207, 0.894, 0.803], [9.428, 3.269, 6.171], [6.413, 3.182, 6.163], [7.679, 7.874, 0.596], [8.889, 4.074, 3.883], [9.472, 7.811, 7.352], [1.019, 7.432, 2.191], [8.629, 6.618, 3.271], [3.28, 7.544, 0.424], [0.077, 5.845, 5.369], [9.545, 0.484, 6.592], [1.817, 1.893, 7.334], [5.944, 6.057, 3.397], [9.458, 4.188, 1.207], [3.777, 0.567, 0.205], [9.272, 8.617, 4.822], [1.858, 8.892, 8.213], [1.477, 9.616, 1.172], [5.319, 8.632, 8.98], [8.462, 2.498, 8.278], [7.908, 9.538, 8.288], [2.187, 5.117, 1.534], [3.628, 7.219, 3.141], [9.194, 9.26, 2.46], [7.164, 8.79, 3.335], [4.264, 5.724, 5.146], [1.438, 3.167, 4.731], [9.324, 1.418, 4.296], [2.086, 7.626, 5.76], [5.496, 7.458, 1.54]], "Si": [[2.581, 9.148, 0.0], [1.14, 1.53, 1.531], [4.724, 3.364, 1.78], [0.99, 4.48, 5.869], [2.67, 9.06, 6.621], [7.548, 1.899, 2.164], [2.403, 1.908, 5.702], [0.38, 7.483, 5.729], [7.928, 3.686, 7.0], [4.734, 8.279, 7.197], [7.625, 9.217, 1.666], [2.587, 6.873, 1.877], [7.307, 1.309, 8.842], [8.048, 4.142, 2.343], [2.979, 6.661, 4.634], [7.067, 8.136, 8.771], [5.41, 1.497, 4.309], [0.083, 1.99, 7.313]]}}, "structure_relaxed_by_dft": {"cubic_cell_side_angstrom": 9.759, "positions_angstrom": {"B": [[9.523, 2.901, 4.591], [4.109, 6.432, 7.743], [0.77, 7.977, 8.434], [4.568, 2.971, 8.264], [4.183, 5.172, 6.5], [4.903, 0.303, 9.096], [6.245, 8.904, 4.425], [8.927, 9.253, 7.402], [6.117, 8.164, 5.912], [3.166, 3.203, 9.42], [0.745, 5.112, 1.737], [5.49, 1.542, 8.163], [9.01, 5.462, 4.229], [2.54, 3.193, 3.773], [2.823, 4.861, 0.131], [5.208, 5.955, 9.142], [2.521, 0.261, 4.592], [4.522, 4.251, 0.082], [5.718, 3.496, 4.72], [8.55, 8.306, 3.601], [7.477, 5.549, 6.756], [2.514, 4.549, 7.04], [7.202, 5.886, 2.527], [6.254, 1.612, 6.295], [8.295, 6.797, 7.775], [5.825, 4.403, 8.761], [4.071, 2.75, 5.089], [6.839, 7.022, 6.896], [9.378, 0.295, 5.181], [3.578, 6.338, 9.322], [2.427, 5.77, 8.29], [3.009, 4.094, 2.434], [6.122, 2.673, 3.184], [5.679, 5.634, 7.497], [5.034, 6.967, 2.802], [4.91, 7.547, 0.305], [5.437, 3.96, 7.085], [2.93, 2.318, 2.322], [6.847, 7.022, 1.411], [3.389, 1.908, 0.711], [2.706, 2.953, 7.814], [0.661, 8.812, 1.907], [9.264, 1.121, 2.852], [1.893, 4.169, 8.625], [3.414, 1.649, 3.899], [0.129, 6.44, 2.511], [3.826, 3.484, 6.646], [5.375, 5.151, 4.387]], "H": [[7.293, 5.538, 5.561], [3.238, 4.368, 3.669], [5.259, 7.444, 5.406], [6.89, 4.063, 9.176], [8.55, 6.14, 8.742], [3.521, 9.358, 4.656], [0.712, 4.076, 8.643], [0.461, 7.624, 9.523], [9.666, 3.709, 0.331], [5.258, 1.045, 6.98], [1.927, 5.728, 4.164], [1.635, 9.519, 3.989], [5.146, 9.367, 4.022], [7.267, 1.01, 6.28], [0.721, 2.145, 0.226], [1.451, 6.462, 8.193]], "N": [[7.23, 0.966, 0.813], [9.409, 3.28, 6.154], [6.411, 3.153, 6.206], [7.689, 7.923, 0.659], [8.889, 4.083, 3.822], [9.454, 7.8, 7.375], [1.05, 7.479, 2.201], [8.64, 6.639, 3.271], [3.292, 7.564, 0.428], [0.012, 5.832, 5.4], [9.547, 0.481, 6.6], [1.792, 1.895, 7.327], [5.929, 5.989, 3.386], [9.553, 4.382, 1.075], [3.808, 0.546, 0.225], [9.255, 8.628, 4.837], [1.835, 8.896, 8.197], [1.439, 9.642, 1.103], [5.348, 8.615, 8.977], [8.47, 2.516, 8.277], [7.927, 9.554, 8.31], [2.274, 5.151, 1.561], [3.641, 7.239, 3.179], [9.206, 9.298, 2.469], [7.156, 8.857, 3.359], [4.25, 5.687, 5.154], [1.407, 3.178, 4.7], [9.328, 1.427, 4.299], [2.058, 7.608, 5.763], [5.509, 7.559, 1.61]], "Si": [[2.592, 9.154, 9.743], [1.129, 1.554, 1.525], [4.759, 3.275, 1.842], [0.975, 4.478, 5.848], [2.639, 9.063, 6.603], [7.617, 2.069, 2.114], [2.326, 1.875, 5.671], [0.341, 7.476, 5.734], [7.916, 3.669, 6.996], [4.706, 8.296, 7.212], [7.613, 9.297, 1.702], [2.618, 6.916, 1.901], [7.309, 1.326, 8.858], [8.166, 4.192, 2.168], [2.975, 6.654, 4.645], [7.105, 8.159, 8.842], [5.39, 1.364, 4.401], [0.065, 1.995, 7.307]]}}, "run_times": ["melt and quenches on learned NEPs in LAMMPS, and an anneal on PET-MAD-S 1.6, 6 runs (110 to 114 atoms): 5,798 to 7,456 s each on 4 vCPUs (AMD EPYC).", "r²SCAN+rVV10 relaxation in VASP, 6 runs (110 to 114 atoms): 341 to 642 s each on 16 vCPUs (AMD EPYC, Intel Xeon).", "r²SCAN response to a field in VASP, 4 runs (110 to 114 atoms): 340 to 782 s each on 16 vCPUs (AMD EPYC, Intel Xeon).", "r²SCAN+rVV10 force constants in VASP, 4 runs (110 to 114 atoms): 412 to 802 s each on 16 vCPUs (AMD EPYC).", "r²SCAN+rVV10 elastic constants in VASP, 6 runs (110 to 114 atoms): 509 to 1,185 s each on 16 vCPUs (AMD EPYC, Intel Xeon).", "HSE06 levels in VASP, 4 runs (110 to 114 atoms): 43 to 94 s each on 16 vCPUs (AMD EPYC, Intel Xeon).", "r²SCAN optical spectrum in VASP, 4 runs (110 to 114 atoms): 175 to 347 s each on 16 vCPUs (AMD EPYC, Intel Xeon)."]}